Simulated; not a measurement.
{"formula": "Ta4CrMn3", "space_group": "P4/mmm", "property": "magnetic moments under pressure", "method": {"name": "r²SCAN, from cells of slightly less and more volume with the shape and atoms relaxed, at 0 K", "program": "dft", "known_error": "In our tests of r²SCAN on three strongly magnetic metals, the net moment's fall with pressure was within 12% of the measured one in two of them, but three times too small in YFe₂, and in 29 crystals whose d ln m/d ln V was 1 or more, another meta-GGA found no magnetic order in half, and typically differed by a factor of two in the rest."}, "notes": ["The values leave out spin–orbit coupling.", "The remaining notes are on the crystal's structure and ground state.", "r²SCAN puts the magnetic metals Cr, Fe and Co too low in energy beside many of their compounds, so one that has been made can seem unstable, most of all where that element is among its competing phases.", "r²SCAN can give a metal moments that are too large, or that the real one lacks, and can choose the wrong order."], "structure": {"cell": {"a": 3.054, "c": 12.26}, "sites": [["Ta", "2g", 0, 0, 0.1277], ["Ta", "2g", 0, 0, 0.376], ["Cr", "1c", 0.5, 0.5, 0], ["Mn", "1d", 0.5, 0.5, 0.5], ["Mn", "2h", 0.5, 0.5, 0.2525]], "relaxed_in": "r²SCAN", "starting_structure": "a calculated one from the Alexandria database"}, "values": {"log_moment_slope_with_log_volume": 4.85, "hydrostatic_bulk_modulus_GPa": 235}, "ground_state": {"method": "r²SCAN", "program": "dft", "energy_above_hull_meV_per_atom": 20, "magnetic_order": "ferromagnetic"}, "notes_on_the_results": {"notes": ["With 2% less and more volume (steps of 0.02 in ln V), and the shape and atoms relaxed, in the same magnetic order, the pressure changes by +4.93 and −4.49 GPa, which is a bulk modulus of 235 GPa. Each 1% of volume changes a by 0.31% and c by 0.38%.", "The integral of the spin density's size, which is 0.24 μB per atom, changes by −8.91% when squeezed and by +10.50% when stretched, so d ln m/d ln V is 4.85. The net moment changes by −0.050 and +0.059 μB per formula unit."]}, "run_times": {"this_property": ["r²SCAN relaxation in a fixed cell, 5 runs (8 atoms, 768 k-points, spin-polarised): from 19 s to 25 s (both of those: 3 steps) on 16 vCPUs (Intel Xeon), summing to 1.7 min."]}}